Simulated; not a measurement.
{"material": "amorphous Si₂₃Ge₁₄Se₆₃", "nominal_atomic_percent": {"Ge": 14.0, "Se": 63.0, "Si": 23.0}, "how_its_cells_were_made": "A learned potential (a NEP) cooled 6 melts of about 100 atoms (starting temperature 1200 K) at 0.7 K/ps, under 0.3 GPa, and another, PET-MAD, annealed them. VASP, in r²SCAN+rVV10 without spin, then relaxed each glass's atoms and volume at 0 K. The melts were cooled under a load, which was chosen to bring six trial glasses near their measured densities. So fast a quench leaves more disorder than a real glass has, and the composition may really crystallise or unmix.", "cell": "Number 3 of 6. One cell's values scatter about the glass's.", "atoms_in_the_cell": {"Ge": 14, "Se": 63, "Si": 23}, "structure": {"method": "A learned potential's quench, last relaxed in r²SCAN+rVV10 by our DFT code.", "cubic_cell_side_angstrom": 14.459, "positions_angstrom": {"Ge": [[12.36, 13.39, 10.95], [1.77, 0.16, 3.48], [3.55, 2.88, 3.54], [13.58, 6.2, 7.0], [4.35, 8.91, 9.69], [1.54, 6.67, 12.11], [0.05, 8.49, 13.16], [13.22, 5.42, 3.21], [1.04, 2.71, 6.15], [1.83, 11.81, 0.15], [7.33, 7.99, 12.96], [13.46, 1.5, 10.48], [0.54, 3.5, 2.82], [10.33, 12.38, 9.85]], "Se": [[11.23, 10.72, 6.26], [3.93, 12.85, 14.15], [1.71, 10.29, 1.97], [8.64, 12.37, 11.6], [14.02, 12.23, 9.55], [8.57, 6.05, 1.84], [6.04, 0.37, 7.2], [0.94, 4.95, 14.02], [4.19, 11.97, 5.77], [5.37, 14.26, 2.97], [14.34, 4.2, 10.38], [10.83, 13.67, 4.47], [1.37, 6.14, 7.77], [5.45, 0.5, 11.11], [12.87, 2.32, 13.22], [9.51, 3.97, 13.89], [12.41, 11.68, 12.74], [14.24, 1.55, 4.23], [5.79, 3.42, 3.05], [5.24, 10.69, 2.74], [11.79, 6.45, 8.59], [9.69, 13.86, 8.02], [7.39, 12.17, 0.37], [3.72, 7.28, 13.14], [8.77, 1.47, 2.16], [8.74, 4.14, 5.15], [1.19, 0.89, 11.49], [3.94, 3.67, 12.28], [12.12, 5.96, 12.41], [3.27, 2.58, 8.74], [2.93, 8.48, 5.0], [10.71, 7.17, 4.37], [3.22, 1.36, 5.31], [14.45, 12.27, 4.75], [12.33, 10.7, 2.52], [6.33, 1.62, 14.17], [6.98, 7.72, 4.75], [9.54, 8.8, 12.88], [7.08, 5.75, 12.24], [8.06, 6.36, 8.12], [2.03, 9.87, 8.08], [0.12, 0.96, 7.93], [11.46, 3.79, 2.62], [4.32, 6.24, 9.67], [9.05, 9.85, 2.52], [10.6, 3.34, 10.26], [5.34, 4.89, 6.43], [6.15, 11.93, 9.04], [9.75, 0.67, 12.85], [13.85, 8.75, 10.72], [7.75, 11.76, 5.47], [6.75, 3.39, 9.66], [2.28, 4.78, 4.03], [5.59, 8.9, 7.58], [12.95, 4.47, 5.55], [13.75, 8.29, 5.88], [0.14, 13.3, 0.97], [2.28, 2.04, 1.67], [6.18, 8.34, 0.54], [2.93, 13.3, 8.95], [1.58, 10.6, 12.52], [9.96, 10.02, 9.33], [6.46, 9.52, 11.36]], "Si": [[5.1, 13.95, 9.1], [13.96, 10.87, 11.33], [3.82, 9.88, 6.59], [12.18, 11.84, 4.52], [8.59, 1.93, 14.38], [6.12, 5.26, 8.54], [9.92, 5.18, 3.48], [1.41, 8.15, 6.68], [4.78, 2.58, 10.45], [7.39, 5.81, 5.96], [6.15, 12.57, 6.85], [1.89, 0.82, 9.35], [8.76, 7.75, 3.33], [13.78, 4.38, 12.66], [10.72, 2.7, 12.47], [7.07, 10.2, 1.47], [12.19, 5.02, 10.3], [6.49, 1.52, 1.98], [4.8, 5.76, 11.93], [5.39, 12.55, 1.43], [8.72, 10.17, 11.21], [9.81, 12.53, 6.2], [14.41, 11.62, 2.55]]}}, "density": {"method": "The volume that VASP's r²SCAN+rVV10 gave after the learned potential's quench.", "known_error": "It was about 4% under the measured density in 32 chalcogenide glasses and films.", "g_per_cm3": 3.65}, "thermal_conductivity": {"method": "Calculated by the harmonic theory of Allen and Feldman, in r²SCAN+rVV10 without spin, by our plane-wave PAW DFT code. That relaxed the cell's atoms again at its volume, to 0.003 eV/Å, and found its force constants by perturbation theory, at 300 eV and Γ. They were interpolated to 4×4×4 wavevectors, with the long-ranged forces of the Born charges. A mode's diffusivity sums its couplings to the others by the heat flux, and we gave that sum's delta function a Gaussian's standard deviation of 0.47 meV, which is four spacings of the lower half of the modes. The modes have Bose–Einstein statistics, and the structure is frozen at every temperature. Anharmonicity, the long free paths of sound waves, any electrons' heat and a film's interfaces are left out.", "known_error": "It usually reads low, and it failed its check on changes. For about 35 chalcogenide glasses and films at room temperature, it gave a median of about 0.75 of the measured value, and 0.6 to 1.15 for eight in ten. Most bulk selenides read about 0.7, as did Ge₂Sb₂Te₅, the best-measured film, while one laboratory's films and two Te-rich glasses mostly read high. It followed the changes among bulk Ge–Ga–Se glasses, but among like tellurides it did worse than assuming none. Other temperatures are unchecked, and many such glasses soften or crystallise below 600 K.", "at_300_k_w_per_m_k": 0.165, "along_x_y_and_z_at_300_k_w_per_m_k": [0.197, 0.154, 0.143], "by_temperature_w_per_m_k": {"100 K": 0.14, "150 K": 0.152, "200 K": 0.158, "250 K": 0.162, "300 K": 0.165, "400 K": 0.167, "500 K": 0.169, "600 K": 0.17}}, "dielectric_response": {"method": "Perturbation theory in r²SCAN+rVV10 by our DFT code, on one shifted k-point, with the ions' part from the harmonic modes at Γ. One soft mode can dominate that part in a cell.", "known_error": "These weren't checked against measurements, and defect levels in a quenched cell's gap can inflate them. In 99 chalcogenide cells the electronic constant was a median 6% above that of a method in VASP, and the static one 9%. In this cell, the program warned that the k-points may be too few for this response.", "electronic_dielectric_constant": 5.83, "static_dielectric_constant": 9.27, "mean_born_charges_e": {"Ge": 1.89, "Se": -1.27, "Si": 2.33}}, "run_times": ["r²SCAN+rVV10 relaxation, perturbation theory with a field and Allen–Feldman sums in our DFT code (100 atoms): 878 s on 16 vCPUs (AMD EPYC)."]}